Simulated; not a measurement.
{"formula": "P", "space_group": "Cmce", "property": "surface energy and work function", "of": {"face": "(0 1 0)", "termination": "P, with P at 2.12 Å beneath it as cut"}, "method": {"name": "r²SCAN+rVV10 on a slab", "program": "dft", "known_error": "In our r²SCAN tests, work functions were 0.2 eV too low on average and up to 0.7 (37 faces of 16 crystals), and five elements' mean surface energies within 21% of measurement; compounds' are untested."}, "notes": ["The surface stress is rough: in our test on one face of a metal, it went from 0.8 to 1.9 N/m with the mesh and the thickness.", "Layers, chains or molecules can stay where the learned potential left them, with forces under the limit, so the outer atoms' moves are unsure.", "The cut breaks no bond between nearest neighbours.", "The slab is bare and stoichiometric. A learned potential (PET-OMat) chose its cut and starting positions, from which r²SCAN+rVV10 relaxed it. A reconstruction may have been missed, and no other thickness was tried."], "caution": "Some of these results are doubtful; see the notes after them.", "structure": {"cell": {"a": 3.302, "b": 10.695, "c": 4.467}, "sites": [["P", "8f", 0, 0.0991, 0.0851]], "relaxed_in": "r²SCAN+rVV10", "starting_structure": "a measured one from the Crystallography Open Database", "slab": {"atoms": 12, "thickness_A": 16.0, "surface_cell": {"a": 3.3, "b": 4.47, "gamma": 90.0}}}, "values": {"surface_energy_J_per_m2": 0.22, "cleavage_energy_meV_per_A2": 26.9, "work_function_eV": null, "tensile_surface_stress_averaged_over_directions_N_per_m": -0.2, "outer_atoms_move_out_from_slab_middle_A": {"P": -0.01}}, "ground_state": {"method": "r²SCAN+rVV10", "program": "dft", "energy_above_hull_meV_per_atom": 0, "magnetic_order": "none"}, "notes_on_the_results": {"notes": ["The crystal has next to no gap, but the slab has one of 0.31 eV, and its Fermi level is taken at the middle of that. So its levels are unreliable, and aren't given as values.", "The remaining notes are on the crystal's structure and ground state.", "The ground state's bands, in r²SCAN+rVV10, touch or overlap only slightly, and that functional can close a real gap."]}, "run_times": {"this_property": ["The learned potential PET-OMat, screening and relaxations of candidate slabs, 2 runs (at most 112 atoms): 82 s (1 face) and 1.8 min (13 faces) on 16 vCPUs (AMD EPYC).", "r²SCAN+rVV10 relaxation in a fixed cell, 2 runs (cell with vacuum): 18 s (12 atoms, 99 k-points, 3 steps) and 5.0 min (28 atoms, 44 k-points, 6 steps) on 16 vCPUs (AMD EPYC).", "r²SCAN+rVV10 single point, 4 runs: from 8 s (4 atoms, 2,873 k-points) to 65 s (28 atoms, 85 k-points, cell with vacuum) on 16 vCPUs, summing to 97 s.", "r²SCAN+rVV10 single point with band energies, 2 runs (cell with vacuum): 18 s (12 atoms, 221 k-points, bands at 44 k-points) and 80 s (28 atoms, 85 k-points, bands at 23 k-points) on 16 vCPUs (AMD EPYC).", "Together these used 3.1 vCPU-hours.", "These runs were for 2 cuts of its faces together."]}}